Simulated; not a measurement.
{"formula": "C14H14MoO6", "space_group": "P-1", "property": "effective masses", "method": {"name": "r²SCAN+rVV10 without spin–orbit coupling or phonons, as the bare bands' conductivity masses, averaged over each edge's carriers at 300 K", "program": "The DFT code and BoltzTraP2 26.3.1"}, "notes": ["A carrier's mass is the harmonic mean over directions.", "The distance to the next band is the least at one k-point, among the states within 0.1 eV of the edge.", "A density-of-states mass gives the effective density of states at 300 K, and can lie under the conductivity mass where a band isn't parabolic.", "Values are capped at 50 mₑ. A heavier mass is only rough, and the interpolation's noise can make it far too light.", "Coordinates of k are in the reciprocal axes of the conventional cell.", "The remaining notes are on the crystal's structure and ground state.", "In a crystal of molecules, the gap in r²SCAN+rVV10 was typically 35 to 45% narrower than by G₀W₀ in our tests."], "structure": {"cell": {"a": 7.227, "b": 9.645, "c": 10.385, "alpha": 84.69, "beta": 77.59, "gamma": 74.7}, "sites": [["Mo", "2i", 0.1742, 0.286, 0.2316], ["H", "2i", -0.0165, 0.0765, 0.3822], ["H", "2i", 0.0919, 0.8547, 0.8403], ["H", "2i", 0.0761, 0.3058, 0.7519], ["H", "2i", 0.1061, 0.1185, 0.7342], ["H", "2i", 0.1315, 0.7607, 0.2494], ["H", "2i", 0.2392, 0.0233, 0.4034], ["H", "2i", 0.2638, 0.556, 0.0818], ["H", "2i", 0.3065, 0.517, 0.336], ["H", "2i", 0.3473, 0.0049, 0.155], ["H", "2i", 0.3469, 0.7795, 0.3774], ["H", "2i", 0.4002, 0.8836, 0.8641], ["H", "2i", 0.44, 0.3087, 0.9609], ["H", "2i", 0.4452, 0.1468, 0.6513], ["H", "2i", 0.4181, 0.3254, 0.6996], ["C", "2i", 0.0092, 0.2156, 0.7799], ["C", "2i", 0.012, 0.3226, 0.4051], ["C", "2i", 0.0633, 0.5955, 0.8199], ["C", "2i", 0.0633, 0.1327, 0.1219], ["C", "2i", 0.1236, 0.1419, 0.9779], ["C", "2i", 0.1363, 0.0685, 0.3392], ["C", "2i", 0.1987, 0.0577, 0.2012], ["C", "2i", 0.3408, 0.459, 0.1273], ["C", "2i", 0.3624, 0.4392, 0.2601], ["C", "2i", 0.4361, 0.3281, 0.0622], ["C", "2i", 0.473, 0.2944, 0.2778], ["C", "2i", 0.4677, 0.7755, 0.6006], ["C", "2i", 0.4813, 0.7735, 0.8457], ["C", "2i", 0.4959, 0.2447, 0.6274], ["O", "2i", 0.0328, 0.8038, 0.0787], ["O", "2i", 0.0819, 0.6546, 0.4897], ["O", "2i", 0.2013, 0.5203, 0.8518], ["O", "2i", 0.2905, 0.1073, 0.9147], ["O", "2i", 0.3575, 0.8947, 0.5951], ["O", "2i", 0.4512, 0.3077, 0.5031]], "relaxed_in": "r²SCAN+rVV10", "starting_structure": "a measured one from the Crystallography Open Database"}, "values": {"electron_mass_mₑ": 22, "electron_masses_by_direction_mₑ": {"at 9° from [110]": 11, "at 13° from [10−1]": 28, "at 18° from [1−11]": "over 50"}, "electron_density_of_states_mass_mₑ": 13, "effective_density_of_conduction_states_at_300_K_per_cm3": 1.2e+21, "conduction_bottom_at": "zone-boundary point k = (0.5, 0, 0.5)", "distance_to_the_next_conduction_band_eV": 0.0, "hole_mass_mₑ": 47, "hole_masses_by_direction_mₑ": {"at 5° from c": 20, "at 17° from the normal to the ac plane": "over 50", "at 21° from a": "over 50"}, "hole_density_of_states_mass_mₑ": 16, "effective_density_of_valence_states_at_300_K_per_cm3": 1.6e+21, "valence_top_at": "zone-boundary point k = (0, 0.5, 0)", "distance_to_the_next_valence_band_eV": 0.0}, "ground_state": {"method": "r²SCAN+rVV10", "program": "dft", "energy_above_hull_meV_per_atom": 267, "magnetic_order": "none"}, "notes_on_the_results": {"notes": ["Electrons, whose edge lies at the zone-boundary point k = (0.5, 0, 0.5): 10.9 mₑ at 9° from [110], 27.7 at 13° from [10−1] and 130 at 18° from [1−11], with a harmonic mean of 22.0. Their density-of-states mass, with all bands and valleys, is 13.1 mₑ. At the edge's own wavevector, the next band lies 0.14 eV higher. Among the states within 0.1 eV of the edge, that vertical distance falls to zero.", "Holes, whose edge lies at the zone-boundary point k = (0, 0.5, 0): 19.5 mₑ at 5° from c, 120 at 17° from the normal to the ac plane and 260 at 21° from a, with a harmonic mean of 47.1. Their density-of-states mass, with all bands and valleys, is 16.2 mₑ. At the edge's own wavevector, the next band lies 0.08 eV lower. Among the states within 0.1 eV of the edge, that vertical distance falls to zero.", "The remaining notes are on the crystal's structure and ground state.", "Its volume ends 5% smaller than in the measured structure from which it began. The calculation leaves out thermal and zero-point expansion."], "on_the_method": {"known_error": "We have no test on crystals of molecules or on bands as narrow as its electrons' and holes', whose masses depend strongly on the functional, and whose real carriers often hop as small polarons."}}, "run_times": {"this_property": ["r²SCAN+rVV10 single point with band energies, 5 runs (70 atoms, 18 k-points): from 13 s (bands at 1 k-point) to 2.1 min (bands at 320 k-points) on 16 vCPUs, summing to 4.3 min.", "BoltzTraP2, band interpolation and Boltzmann transport (70 atoms, 4 bands, 120 irreducible k-points): 2 s on 4 vCPUs (Intel Xeon).", "Together these used 70 vCPU-minutes."]}}